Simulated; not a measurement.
{"formula": "CuAu14In", "space_group": "Amm2", "property": "orbital make-up of the electronic states", "method": {"name": "r²SCAN, with Löwdin's projections of the states", "program": "our DFT code", "known_error": "In our tests on 61 crystals, our DFT code and VASP agreed within 0.05 eV on a centre and 1 point on a share nine times in ten, but another choice of orbitals often changes a share by 10 to 60% of itself, and typically moves a centre by 0.1 eV, or by 0.3 for an early metal's d and 0.7 for a metal's p."}, "notes": ["Our DFT code projects the states on free atoms' orbitals, made orthogonal by Löwdin's method, and our own script averages over energy, so counts and shares are approximate.", "A shell's centre is the mean energy of the middle 80% of its filled states, over all its element's atoms, and its marks are the means around their 10% and 90% points. Its count includes its share of the bonds, so a formally empty shell has one too.", "Energies are from the Fermi level, and states are counted down to −12 eV, or −17 for In 5s and In 5p. A shell may have gaps between its marks, so its centre is a mean and needn't be a level. Weight in a distant band can pull a mark far out, and the centre too.", "Densities of states are of both spins, and are converged to about 5%, except beside narrow peaks and in dips. Those at the Fermi level are averaged over about 0.1 eV, so beside a steep edge they take in its tail.", "These states are calculated without spin–orbit coupling, which would split Au 5d and In 5p."], "caution": "Some of these results are doubtful; see the notes after them.", "structure": {"cell": {"a": 9.507, "b": 5.87, "c": 9.991}, "sites": [["Cu", "2a", 0, 0, 0], ["Au", "2b", 0.5, 0, 0.1587], ["Au", "2b", 0.5, 0, 0.6592], ["Au", "4c", 0.2444, 0, 0.8307], ["Au", "4c", 0.2524, 0, 0.3294], ["Au", "4d", 0, 0.2476, 0.2499], ["Au", "4e", 0.5, 0.2485, 0.9104], ["Au", "8f", 0.2434, 0.246, 0.078], ["In", "2a", 0, 0, 0.4991]], "relaxed_in": "r²SCAN", "starting_structure": "a calculated one from the Alexandria database"}, "values": {"filled_shells": {"Cu 3d": {"electrons_per_atom": 9.8, "centre_eV": -2.54, "lower_mark_eV": -4.1, "upper_mark_eV": -2.0}, "Au 5d": {"electrons_per_atom": 9.8, "centre_eV": -4.4, "lower_mark_eV": -6.4, "upper_mark_eV": -2.4}, "In 5s": {"electrons_per_atom": 1.4, "centre_eV": -6.4, "lower_mark_eV": -9.4, "upper_mark_eV": -1.0}, "In 5p": {"electrons_per_atom": 2.5, "centre_eV": -4.39, "lower_mark_eV": -7.6, "upper_mark_eV": -0.6}}, "states_at_the_fermi_level_per_eV_per_atom": 0.31, "mean_states_per_eV_per_atom_in_ranges_from_the_fermi_level": {"−1.5 to 0 eV": 0.29, "−0.3 to 0 eV": 0.31, "0 to 0.3 eV": 0.29, "0 to 1.5 eV": 0.27}, "shares_at_the_fermi_level_percent": {"Au 5d": 27, "In 5p": 10, "In 5s": 2, "Cu 3d": 2, "the rest": 59}, "states_at_the_fermi_level_per_eV_per_atom_of_its_element": {"Cu 3d": 0.09, "Au 5d": 0.096, "In 5s": 0.11, "In 5p": 0.47}}, "ground_state": {"method": "r²SCAN", "program": "our DFT code", "energy_above_hull_meV_per_atom": 17, "magnetic_order": "none"}, "notes_on_the_results": {"notes": ["Within 1.5 eV of the Fermi level the density of states, per eV and atom and averaged over about 0.1 eV, is highest (0.36) at −0.75 eV. Within 1.5 eV of the Fermi level it is lowest (0.17) at −0.40 eV.", "The rest of the states lies in shells that aren't named, such as most elements' outer s, or in no orbital, as between the atoms. At the Fermi level it is so large that the named shells are a poor description. Most metals' empty p shells aren't projected on, so their neighbours' counts and shares take in part of that weight."]}, "run_times": {"this_property": ["Our DFT code, r²SCAN single point with density of states (16 atoms, 196 k-points, 1,183-point k-mesh for the density of states): 87 s on 16 vCPUs (AMD EPYC)."]}}